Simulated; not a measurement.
{"formula": "Ba3Al4", "space_group": "Immm", "property": "relaxed structure and formation energy", "method": {"name": "r²SCAN", "program": "our DFT code", "known_error": "On alloys and other crystals with few anions or none in our tests, it missed measured formation enthalpies by 0.05 eV per atom and volumes by 1.5% on average. Its competing phases and elements may have used any of our builds. Put on one zero, their energies agreed within 0.13 meV per atom in nine of ten, but about one magnetic run in fifty ended in another state."}, "notes": ["A learned potential took the relaxation's first steps, and DFT finished it. No distortion of lower symmetry was looked for, except any that an order of spins or orbitals brings, so the crystal may be unstable against one.", "The hull is built from a list of measured and predicted phases of these elements, in the same method. Most of those were relaxed by a learned potential and then loosely by DFT, which in a few left the potential's cell as it was.", "The states at the Fermi level are averaged over about 0.1 eV.", "A label such as Ba1 counts that element's sites, in the structure's order.", "The formation energy is relative to bcc Ba and fcc Al.", "Our list of phases has no other structure of this formula, so none was compared."], "caution": "Some of these results are doubtful; see the notes after them.", "structure": {"cell": {"a": 4.612, "b": 5.226, "c": 20.702}, "sites": [["Ba", "2a", 0, 0, 0], ["Ba", "4j", 0.5, 0, 0.1828], ["Al", "4i", 0, 0, 0.4352], ["Al", "4j", 0.5, 0, 0.3719]], "relaxed_in": "r²SCAN", "before_relaxation": {"source": "a guess, made by putting other elements into a known structure and scaling its cell", "space_group": "Immm", "cell": {"a": 4.555, "b": 5.225, "c": 20.519}, "sites": [["Ba", "2a", 0, 0, 0], ["Ba", "4j", 0.5, 0, 0.1832], ["Al", "4i", 0, 0, 0.4352], ["Al", "4j", 0.5, 0, 0.3699]]}}, "values": {"formation_energy_eV_per_atom": -0.217, "energy_above_hull_meV_per_atom": 78, "cohesive_energy_eV_per_atom": 3.14, "band_gap_eV": 0.0, "states_at_fermi_level_per_eV_per_atom": 0.74, "unenhanced_sommerfeld_coefficient_mJ_per_K2_per_mol_of_atoms": 1.75, "density_g_per_cm3": 3.46, "volume_Å3_per_atom": 35.64, "magnetic_order": "ferromagnetic", "kind_of_order_is_decided_in_this_method": false, "net_moment_μB_per_formula_unit": 0.71, "dimensions_of_bonding": 3, "is_polar": false, "nearest_neighbours_Å": {"Al–Al": 2.65, "Ba–Al": 3.58}, "neighbours": {"Ba1": "12 Al (4 at 3.72 and 8 at 3.73 Å) and 6 Ba (4 at 4.43 and 2 at 4.61 Å)", "Ba2": "7 Al (2 at 3.58, 4 at 3.66 and 1 at 3.91 Å) and 8 Ba (2 at 4.43, 4 at 4.46 and 2 at 4.61 Å)", "Al1": "3 Al (2 at 2.65 and 1 at 2.68 Å) and 6 Ba (2 at 3.58 and 4 at 3.73 Å)", "Al2": "2 Al at 2.65 Å (121° apart) and 7 Ba (4 at 3.66, 2 at 3.72 and 1 at 3.91 Å)"}, "lowest_mixture_of_other_formulas": [{"formula": "Ba4Al5", "space_group": "P6_3/mmc", "share_of_atoms": 0.514, "formation_energy_eV_per_atom": -0.292, "structure_is_from": "the Materials Project"}, {"formula": "Ba7Al10", "space_group": "R-3m", "share_of_atoms": 0.486, "formation_energy_eV_per_atom": -0.299, "structure_is_from": "the Materials Project"}], "energy_above_that_mixture_meV_per_atom": 78}, "repeats": [{"of": "relaxation and ground state", "report": ["VASP relaxed Ba₃Al₄ again in r²SCAN, from our DFT code's structure but with its own starting spins, with VASP's own PAW files and energies of the elements. Our DFT code's values are in brackets.", "It has space group Immm, with a = 4.611 Å (4.612 Å), b = 5.225 Å (5.226 Å), c = 20.680 Å (20.702 Å), and no atom shifted by more than 0.002 Å within the cell.", "Formation energy: −0.213 eV per atom (−0.217).", "Volume: 35.59 Å³ per atom (35.64).", "Gap: 0.00 eV (0.00).", "Net moment: 0.76 μB per formula unit (0.71).", "Largest site moment: 0.05 μB (0.05).", "Magnetism: undecided, since no order with opposed spins was tried. The results here are for parallel spins, which make it ferromagnetic, with a net moment of 0.76 μB per formula unit (μ₀M = 0.035 T). The moments within atomic spheres, whose radii are about 0.4 of each atom's shortest bond and so grow with it, are Ba2 0.05, Al2 0.05 μB. DFT often gives a metal weak moments that the real one lacks, so these may not be real.", "This is the lowest state found from two collinear starts. On the structure relaxed from parallel spins, rougher runs with fewer k-points give the states these energies in meV per magnetic atom: parallel, 0; no moments, +2.3. With each relaxed and with the full k-points, the best other state lies 2.1 meV per magnetic atom higher. Most of the moment lies outside the spheres of the atoms that count as magnetic, so these energies aren't couplings between those atoms' spins, and aren't counted as such. The atoms that count as magnetic here are all of the Ba and half of the Al."], "run_times": {"this_calculation": ["The learned potential PET-OMat, finite-difference Hessian to precondition DFT's relaxation, 3 runs (7 atoms): 7 to 8 s each on 4 vCPUs (Intel Xeon), summing to 23 s."]}}], "notes_on_the_results": {"notes": ["The magnetic order is undecided, since no order with opposed spins was tried. DFT often gives a metal weak moments that the real one lacks, so this one's may not be real."]}, "run_times": {"relaxation_and_ground_state": ["The learned potential PET-MAD, first guess at the structure, which DFT may not use (7 atoms): 17 s on 4 vCPUs (AMD EPYC).", "Our DFT code, r²SCAN single point, 4 runs (7 atoms): from 12 s to 29 s (both of those: 240 k-points, spin-polarised, light settings) on 4 vCPUs, summing to 72 s.", "Our DFT code, r²SCAN relaxation, 3 runs (7 atoms): from 14 s (392 k-points, 5 steps) to 44 s (392 k-points, spin-polarised, 4 steps) on 16 vCPUs, summing to 76 s.", "Our DFT code, r²SCAN single point with band energies (7 atoms, 392 k-points, bands at 220 k-points, spin-polarised): 28 s on 16 vCPUs (Intel Xeon).", "Together these used 34 vCPU-minutes."]}}